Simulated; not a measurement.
{"formula": "K3Ce3UTe8", "space_group": "R-3m", "property": "Bader charges", "method": {"name": "r²SCAN+rVV10, with Bader's analysis of the density", "program": "our DFT code", "known_error": "In our tests on over 100 crystals, our DFT code's and VASP's mean charges of an element differed by 0.01 e in the median, and by about 0.3 e at most, in perchlorates, where our DFT code's match a calculation with all the electrons."}, "notes": ["Sites are numbered by element in the order of the structure's list, and are given only where an element's atoms differ by 0.05 e or more.", "A Bader charge is not an oxidation state: in a salt it's usually smaller, and in an alloy it also counts how the atoms share the space.", "Our own script averages the atoms' charges, and gives any maximum of the density on a bond between two like atoms of a non-metal or metalloid to those atoms.", "The values leave out spin–orbit coupling.", "The remaining notes are on the crystal's structure and ground state.", "r²SCAN leaves the 4f electron of trivalent Ce at the Fermi level, which can make an insulator a metal. A partly filled 4f shell has several states in r²SCAN, and a calculation can end in one that is up to 0.1 eV per atom above the lowest.", "A partly filled 5f shell has several states in r²SCAN, and a calculation can end in one that is up to 0.1 eV per atom above the lowest, with another gap and another ranking of the magnetic orders.", "The ground state's moments on uranium are the spins alone, without the orbital moments that spin–orbit coupling brings. The real moments on uranium, and their order, may be quite different, or they may vanish.", "Spin–orbit coupling, which is left out, splits the 5f bands of uranium, and may change the band gap markedly.", "Beside the open 4f shell of trivalent Ce, Eu or Yb, the gap in r²SCAN+rVV10 usually opens at the 4f levels, and was 4 to 8 times too narrow in our tests on five oxides.", "r²SCAN+rVV10 can choose the wrong magnetic order, or give one to a crystal that really has none."], "caution": "Some of these results are doubtful; see the notes after them.", "values": {"mean_charges_e": null}, "structure": {"cell": {"a": 9.187, "c": 24.408}, "sites": [["K", "9d", 0.5, 0, 0.5], ["Ce", "9e", 0.5, 0, 0], ["U", "3a", 0, 0, 0], ["Te", "6c", 0, 0, 0.2602], ["Te", "18h", 0.1618, 0.8382, 0.0706]], "relaxed_in": "r²SCAN+rVV10", "starting_structure": "a calculated one from the Alexandria database"}, "ground_state": {"method": "r²SCAN+rVV10", "program": "our DFT code", "energy_above_hull_meV_per_atom": 37, "magnetic_order": "antiferromagnetic", "kind_of_order_is_decided_in_this_method": false}, "notes_on_the_results": {"notes": ["A run for this analysis departs from the ground state's: a moment differs by 4.34 μB. So one of the two isn't converged, or they are in different states. For that reason its figures, which follow, don't count as the crystal's values.", "Bader charges, in e, as each element's mean: K +0.80, Ce +1.72, U +1.82 and Te −1.17.", "Where an element's atoms differ, their charges by site are: Te1 −1.25 and Te2 −1.14.", "The atoms' regions have mean volumes, in Å³, of: K 22.8, Ce 23.0, U 23.2 and Te 52.6. They leave out 2% of the cell, where the density is under 0.001 electrons per bohr³.", "The remaining notes are on the crystal's structure and ground state.", "A distortion to a lower symmetry shifts atoms by up to 0.01 Å, which is averaged out in the structure that is given.", "A further run with spin–orbit coupling ended with markedly other moments than the ground state's, which may or may not be the coupling's doing."]}, "run_times": {"this_property": ["Our DFT code, r²SCAN+rVV10 single point with Bader charges, with its SCF unconverged (30 atoms, 32 k-points, spin-polarised): 16 min on 16 vCPUs (Intel Xeon).", "Our DFT code, r²SCAN+rVV10 single point with Bader charges (30 atoms, 32 k-points, spin-polarised): 23 min on 32 vCPUs (AMD EPYC).", "Together these used 16 vCPU-hours."]}}